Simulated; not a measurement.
{"formula": "NiNTe", "space_group": "P2_1/c", "property": "relaxed structure and formation energy", "method": {"name": "r²SCAN+rVV10", "program": "dft", "known_error": "On layered crystals in our tests, it missed measured formation enthalpies by 0.08 eV per atom and volumes by 1.9% on average. Its competing phases and elements may have used any of our builds. Put on one zero, their energies agreed within 0.13 meV per atom in nine of ten, but about one magnetic run in fifty ended in another state."}, "notes": ["DFT took every step of the relaxation. No distortion of lower symmetry was looked for, except any that an order of spins or orbitals brings, so the crystal may be unstable against one.", "The values with spin–orbit coupling rest on a further run, with no atom moved. All the others leave it out.", "The hull is built from a list of measured and predicted phases of these elements, in the same method. Most of those were relaxed by a learned potential and then loosely by DFT, which in a few left the potential's cell as it was.", "In our tests the cohesive energies of 22 transition metals missed by 0.4 eV per atom on average, and a compound carries its elements' errors in proportion.", "The states at the Fermi level are averaged over about 0.1 eV.", "Our list of phases has no other structure of this formula, so none was compared."], "caution": "Some of these results are doubtful; see the notes after them.", "values": {"formation_energy_eV_per_atom": -0.052, "energy_above_hull_meV_per_atom": 102, "cohesive_energy_eV_per_atom": 4.12, "band_gap_eV": 0.0, "states_at_fermi_level_per_eV_per_atom": 0.46, "unenhanced_sommerfeld_coefficient_mJ_per_K2_per_mol_of_atoms": 1.07, "density_g_per_cm3": 5.07, "volume_Å3_per_atom": 21.87, "magnetic_order": "none", "formation_energy_with_spin_orbit_eV_per_atom": -0.048, "band_gap_with_spin_orbit_eV": 0.0, "states_at_fermi_level_with_spin_orbit_per_eV_per_atom": 0.46, "dimensions_of_bonding": 2, "is_polar": false, "nearest_neighbours_Å": {"N–N": 1.1, "Ni–Te": 2.47}, "neighbours": {"Ni": "4 Te (2 at 2.47, 1 at 2.48 and 1 at 2.49 Å) and 3 Ni (1 at 2.57 and 2 at 2.65 Å) [NiTe₄, with angles of 85 to 117°]", "N": "1 N at 1.10 Å", "Te": "4 Ni (2 at 2.47, 1 at 2.48 and 1 at 2.49 Å)"}, "lowest_mixture_of_other_formulas": [{"formula": "NiTe", "space_group": "R3m", "share_of_atoms": 0.667, "formation_energy_eV_per_atom": -0.208, "structure_is_by_analogy": true}, {"formula": "N2", "space_group": "P4_2/mnm", "share_of_atoms": 0.333, "formation_energy_eV_per_atom": -0.047, "structure_is_from": "the Materials Project"}], "energy_above_that_mixture_meV_per_atom": 102, "lower_form_from_a_second_start": {"space_group": "C2/m", "cell": {"a": 5.105, "b": 5.091, "c": 10.313, "beta": 99.7}, "sites": [["Ni", "4g", 0, 0.25, 0], ["N", "4i", 0.0791, 0, 0.543], ["Te", "4i", 0.3086, 0, 0.172]]}}, "structure": {"cell": {"a": 8.329, "b": 6.236, "c": 5.189, "beta": 103.16}, "sites": [["Ni", "4e", 0.0025, 0.2059, 0.0001], ["N", "4e", 0.4977, 0.0723, 0.0591], ["Te", "4e", 0.168, 0.5022, 0.8724]], "relaxed_in": "r²SCAN+rVV10", "before_relaxation": {"source": "a calculated one from the Alexandria database", "space_group": "P2_1/c", "cell": {"a": 9.131, "b": 5.794, "c": 5.598, "beta": 105.19}, "sites": [["Ni", "4e", 0.0015, 0.2279, 0.0005], ["N", "4e", 0.4985, 0.0688, 0.0689], ["Te", "4e", 0.1674, 0.5018, 0.8463]]}}, "notes_on_the_results": {"notes": ["Through its 4 Te, Ni shares edges with 4 Ni, and corners with 4 Ni (Ni–Te–Ni 110°). That count leaves out N.", "The strongest bonds, judged by their lengths, form layers and separate N₂ groups, and the shortest contact between those is N–N at 3.41 Å. That joins two of one kind of part, and not parts of different kinds.", "Started from a learned potential's guess instead, DFT relaxes the crystal into another form, with space group C2/m and 22.02 Å³ per atom, which is 24 meV per atom lower, and which the energy above the hull doesn't count. That form is ferromagnetic, with moments of up to 0.27 μB within atomic spheres.", "Neighbours in that form: Ni has 4 Te at 2.51 Å and 4 Ni at 2.55 Å [NiTe₄ tetrahedron, angles 92 to 119°]. N has 1 N at 1.09 Å. Te has 4 Ni at 2.51 Å.", "In that form the strongest bonds, judged by their lengths, form layers and separate N₂ groups, and the shortest contact between those is N–N at 3.29 Å. That joins two of one kind of part, and not parts of different kinds.", "The other values and the later notes are of the crystal, and not of that form.", "The formation energy is relative to ferromagnetic fcc Ni, N₂ molecules and trigonal Te.", "No lower state came from starting with parallel or opposed spins."]}, "run_times": {"relaxation_and_ground_state": ["The learned potential PET-OMat, first guess at the structure, which DFT may not use (12 atoms): 15 s on 4 vCPUs (AMD EPYC).", "r²SCAN+rVV10 single point, 3 runs (12 atoms): from 12 s (120 k-points, light settings) to 24 s (32 k-points, spin-polarised) on 4 vCPUs (AMD EPYC), summing to 56 s.", "r²SCAN+rVV10 single point, 27 runs (light settings): from 6 s (12 atoms, 147 k-points) to 30 s (24 atoms, 70 k-points, spin-polarised) on 16 vCPUs (AMD EPYC), summing to 7.3 min.", "r²SCAN+rVV10 relaxation, 11 runs: from 7 s (12 atoms, 60 k-points, 2 steps) to 2.2 min (24 atoms, 84 k-points, spin-polarised, 11 steps) on 16 vCPUs (AMD EPYC), summing to 7.6 min.", "r²SCAN+rVV10 single point with band energies (12 atoms, 200 k-points, bands at 263 k-points): 20 s on 16 vCPUs (Intel Xeon).", "r²SCAN+rVV10 single point with density of states (12 atoms, 72 k-points, 576-point k-mesh for the density of states): 12 s on 16 vCPUs (AMD EPYC).", "r²SCAN+rVV10+SOC single point with density of states (12 atoms, 72 k-points, 576-point k-mesh for the density of states): 43 s on 16 vCPUs (AMD EPYC).", "Together these used 4.4 vCPU-hours."]}}